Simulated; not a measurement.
{"formula": "NaMgSb", "space_group": "P4/nmm", "property": "phonon spectrum", "method": {"name": "harmonic phonons by finite displacements in r²SCAN+rVV10", "program": "The DFT code for the forces and phonopy 4.13 for the interpolation, with our own scripts for the force constants and sums", "known_error": "In our tests of r²SCAN on insulators without moments, the highest optical frequency at Γ, without any longitudinal shift, was typically 1.3% from the measured one (91 crystals) and the entropy at 298 K 1.2% (62), with nine in ten within about 6 and 4%, but one soft polar mode was 30% too low."}, "notes": ["The force constants are from frozen waves at 8 distinct wavevectors, on a superlattice that is at least 13 Å across.", "The LO–TO splitting is from Born charges and ε∞ found by perturbation theory with r²SCAN.", "The optical frequencies at Γ are without the shift of the longitudinal modes.", "The sums over the modes are given whether or not the crystal survives to each temperature, and leave out anharmonicity and thermal expansion.", "An instability between the calculated wavevectors could be missed, as could a weak one to a uniform strain.", "The Debye temperature is that of a Debye spectrum with the same mean frequency, and can lie far from the usual one, which rests on the sound waves.", "The dispersion's lines are in the reciprocal axes of the conventional cell, and run from Γ up to the wave that doubles the primitive cell. A point with * is interpolated, which is least sure for the lowest branches, and can make a real mode imaginary. At ζ = 0 the longitudinal modes have their shift for that direction.", "The values leave out spin–orbit coupling.", "The remaining notes are on the crystal's structure and ground state.", "The gap in r²SCAN+rVV10 is typically 20 to 30% too narrow, by our tests.", "With spin–orbit coupling a gap in r²SCAN+rVV10 is usually too narrow, so it needn't be nearer the real one than the gap without."], "structure": {"origin_choice": 2, "cell": {"a": 4.624, "c": 7.598}, "sites": [["Na", "2c", 0.25, 0.25, 0.3586], ["Mg", "2a", 0.75, 0.25, 0], ["Sb", "2c", 0.25, 0.25, 0.7736]], "relaxed_in": "r²SCAN+rVV10", "starting_structure": "a measured one from the Crystallography Open Database"}, "values": {"has_imaginary_modes": false, "highest_frequency_cm-1": 301, "optical_frequencies_at_gamma_cm-1": [83, 83, 90, 90, 111, 111, 121, 150, 161, 204, 204, 204, 258, 258, 285], "highest_longitudinal_frequency_at_gamma_cm-1": 288, "frequencies_at_zone_boundary_cm-1": {"Z": [31, 31, 68, 74, 74, 96, 96, 106, 108, 108, 154, 185, 204, 204, 204, 258, 258, 289], "R": [63, 63, 67, 67, 97, 97, 102, 102, 115, 115, 162, 162, 219, 219, 235, 235, 272, 272], "X": [68, 68, 74, 74, 97, 97, 105, 105, 115, 115, 154, 154, 219, 219, 235, 235, 264, 264], "M": [75, 75, 80, 80, 98, 98, 108, 108, 126, 126, 151, 151, 183, 183, 213, 213, 301, 301], "A": [79, 79, 81, 81, 88, 88, 114, 114, 118, 118, 160, 160, 183, 183, 213, 213, 297, 297]}, "dispersion_cm-1": {"(ζ, 0, 0)": {"ζ = 0": [0, 0, 0, 83, 83, 90, 111, 111, 111, 121, 150, 161, 204, 204, 239, 258, 258, 285], "ζ = 1/8*": [15, 19, 36, 84, 90, 90, 109, 110, 111, 120, 150, 161, 204, 207, 240, 255, 257, 281], "ζ = 1/4*": [35, 37, 65, 85, 91, 102, 105, 105, 111, 119, 150, 161, 205, 214, 243, 245, 252, 275], "ζ = 3/8*": [53, 57, 79, 80, 93, 101, 102, 106, 113, 116, 151, 157, 210, 224, 229, 244, 255, 270], "ζ = 1/2": [68, 68, 74, 74, 97, 97, 105, 105, 115, 115, 154, 154, 219, 219, 235, 235, 264, 264]}, "(ζ, ζ, 0)": {"ζ = 0": [0, 0, 0, 83, 83, 90, 111, 111, 111, 121, 150, 161, 204, 204, 239, 258, 258, 285], "ζ = 1/8*": [21, 34, 46, 88, 89, 92, 106, 110, 113, 120, 150, 161, 198, 207, 246, 249, 255, 279], "ζ = 1/4": [49, 60, 82, 85, 95, 99, 103, 109, 116, 118, 150, 159, 191, 209, 225, 233, 267, 284], "ζ = 3/8*": [69, 73, 80, 84, 98, 102, 105, 109, 119, 123, 151, 154, 185, 197, 211, 216, 290, 295], "ζ = 1/2": [75, 75, 80, 80, 98, 98, 108, 108, 126, 126, 151, 151, 183, 183, 213, 213, 301, 301]}, "(0, 0, ζ)": {"ζ = 0": [0, 0, 0, 83, 83, 90, 90, 111, 111, 121, 161, 186, 204, 204, 204, 258, 258, 288], "ζ = 1/8*": [11, 11, 22, 81, 81, 91, 91, 111, 111, 120, 160, 186, 204, 204, 204, 258, 258, 288], "ζ = 1/4*": [21, 21, 43, 78, 78, 93, 93, 110, 110, 116, 157, 185, 204, 204, 204, 258, 258, 288], "ζ = 3/8*": [28, 28, 60, 75, 75, 95, 95, 109, 109, 110, 155, 185, 204, 204, 204, 258, 258, 289], "ζ = 1/2": [31, 31, 68, 74, 74, 96, 96, 106, 108, 108, 154, 185, 204, 204, 204, 258, 258, 289]}}, "density_of_states": {"bin_width_cm-1": 20, "percent_of_modes": [0, 2, 5, 10, 17, 22, 1, 8, 3, 4, 10, 6, 5, 4, 5, 0]}, "mean_frequency_cm-1": 146, "mean_frequency_by_element_cm-1": {"Na": 118, "Mg": 223, "Sb": 98}, "debye_temperature_of_the_mean_frequency_K": 281, "widest_gap_cm-1": 24, "branch_groups": [{"branches": 10, "range_cm-1": [0, 126], "kinetic_energy_percent": {"Sb": 53, "Na": 42}}, {"branches": 8, "range_cm-1": [150, 301], "kinetic_energy_percent": {"Mg": 69, "Na": 22}}], "zero_point_energy_meV_per_atom": 27.2, "vibrational_free_energy_meV_per_atom": {"50 K": 26, "100 K": 21, "200 K": -1, "298 K": -35, "600 K": -181, "1000 K": -436}, "vibrational_entropy_J_per_K_mol_atoms": {"50 K": 4.9, "100 K": 14.2, "200 K": 28.2, "298 K": 37.5, "600 K": 54.4, "1000 K": 67.1}, "isochoric_heat_capacity_J_per_K_mol_atoms": {"50 K": 9.3, "100 K": 17.3, "200 K": 22.4, "298 K": 23.7, "600 K": 24.6, "1000 K": 24.8}, "isochoric_specific_heat_at_298_K_J_per_g_K": 0.421, "mean_on_site_force_constant_N_per_m": {"Na": 20, "Mg": 75, "Sb": 85}, "rms_displacement_along_one_axis_at_298_K_Å": {"Na": 0.177, "Mg": 0.116, "Sb": 0.109}, "rms_displacement_along_one_axis_at_0_K_Å": {"Na": 0.083, "Mg": 0.06, "Sb": 0.041}, "rms_displacement_by_axis_at_298_K_Å": {"Na": {"c": 0.144, "perpendicular to c": 0.191}, "Mg": {"c": 0.13, "perpendicular to c": 0.109}, "Sb": {"c": 0.111, "perpendicular to c": 0.108}}}, "ground_state": {"method": "r²SCAN+rVV10", "program": "dft", "energy_above_hull_meV_per_atom": 0, "magnetic_order": "none"}, "notes_on_the_results": {"notes": ["The zone's boundary is listed only where a wave doubles the cell. The softest mode there has 79% of its kinetic energy on Sb and 16% on Mg, and moves the atoms mostly perpendicular to c."]}, "run_times": {"this_property": ["r²SCAN+rVV10 single point, 7 runs (6 atoms, 128 k-points): 6 to 16 s each on 4 vCPUs (AMD EPYC), summing to 84 s.", "r²SCAN+rVV10 single point, 19 runs: from 7 s (12 atoms, 64 k-points) to 23 s (24 atoms, 32 k-points) on 16 vCPUs (AMD EPYC), summing to 4.0 min.", "r²SCAN DFPT permittivity and Born charges with their ground state (6 atoms, 96 k-points, 486-point k-mesh for the density and further k-points of its own for the field's response): 71 s on 4 vCPUs (AMD EPYC).", "phonopy, phonon spectrum and thermal properties from given force constants (6 atoms): 1 s on 4 vCPUs (Intel Xeon).", "phonopy, phonon density of states from given force constants (6 atoms): 1 s on 4 vCPUs (Intel Xeon).", "phonopy, phonon dispersion from given force constants (6 atoms): 1 s on 4 vCPUs (Intel Xeon).", "Together these used 75 vCPU-minutes."]}}